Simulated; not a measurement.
{"formula": "C15H12AgN3O3S", "space_group": "P-1", "property": "band gap", "method": {"name": "HSE06, without phonons or spin–orbit coupling, but for the values that name the coupling", "program": "dft", "known_error": ""}, "notes": ["HSE06's band edges were sought on its k-mesh, at points where the ground state's bands lie at or near their edges, and where its own levels pointed to a narrower gap. So a place that symmetry doesn't fix is usually taken from those bands, and is only rough.", "Coordinates of k are in the reciprocal axes of the conventional cell."], "values": {"band_gap_eV": 3.38, "gap_type": "indirect", "valence_top_at": "zone-boundary point k = (0, 0.5, 0)", "conduction_bottom_at": "near k = (0.42, 0.31, −0.15)", "least_direct_gap_eV": 3.41, "least_direct_gap_at": "near k = (0.23, 0.4, −0.07)", "band_gap_with_spin_orbit_eV": 3.36}, "structure": {"cell": {"a": 9.659, "b": 9.411, "c": 10.021, "alpha": 115.45, "beta": 112.41, "gamma": 98.56}, "sites": [["Ag", "2i", 0.1389, 0.1718, 0.2677], ["C", "2i", 0.0324, 0.5916, 0.7895], ["C", "2i", 0.1166, 0.4852, 0.7704], ["C", "2i", 0.1291, 0.7108, 0.6696], ["C", "2i", 0.2125, 0.4924, 0.6962], ["C", "2i", 0.22, 0.6111, 0.6478], ["C", "2i", 0.2299, 0.7614, 0.2791], ["C", "2i", 0.2616, 0.8844, 0.4367], ["C", "2i", 0.3247, 0.662, 0.2655], ["C", "2i", 0.3374, 0.0188, 0.1347], ["C", "2i", 0.3952, 0.9175, 0.5852], ["C", "2i", 0.4293, 0.0409, 0.7492], ["C", "2i", 0.4381, 0.9294, 0.1106], ["C", "2i", 0.4544, 0.4284, 0.6178], ["C", "2i", 0.4552, 0.6883, 0.4073], ["C", "2i", 0.4984, 0.8242, 0.5714], ["O", "2i", 0.0537, 0.1433, 0.9606], ["O", "2i", 0.0778, 0.0543, 0.7342], ["O", "2i", 0.2698, 0.2756, 0.9757], ["N", "2i", 0.036, 0.7026, 0.7388], ["N", "2i", 0.1352, 0.1587, 0.8903], ["N", "2i", 0.3657, 0.1369, 0.2863], ["H", "2i", 0.0423, 0.4098, 0.1529], ["H", "2i", 0.1087, 0.3965, 0.8114], ["H", "2i", 0.1293, 0.8013, 0.63], ["H", "2i", 0.1306, 0.7399, 0.1649], ["H", "2i", 0.1853, 0.9575, 0.4494], ["H", "2i", 0.2272, 0.9911, 0.0262], ["H", "2i", 0.2916, 0.6244, 0.5901], ["H", "2i", 0.2952, 0.5596, 0.1412], ["H", "2i", 0.3496, 0.1092, 0.7625], ["H", "2i", 0.3915, 0.432, 0.5035], ["H", "2i", 0.4087, 0.8368, -0.0173], ["H", "2i", 0.4629, 0.4443, 0.2727], ["S", "2i", 0.3073, 0.3478, 0.6651]], "relaxed_in": "r²SCAN+rVV10", "starting_structure": "a measured one from the Crystallography Open Database"}, "ground_state": {"method": "r²SCAN+rVV10", "program": "dft", "energy_above_hull_meV_per_atom": 347, "band_gap_eV": 2.32, "magnetic_order": "none"}, "notes_on_the_results": {"notes": ["At their nearest, the two edges' k-points lie 0.29 Å⁻¹ apart.", "The gap with spin–orbit coupling is HSE06's, less the 0.02 eV that the coupling takes from the gap in r²SCAN on this structure.", "The remaining notes are on the crystal's structure and ground state.", "Its volume ends 6% smaller than in the measured structure from which it began. The calculation leaves out thermal and zero-point expansion."]}, "run_times": {"this_property": ["HSE06 single point with band energies (70 atoms, 18 k-points, bands at 8 k-points): 90 s on 32 vCPUs (Intel Xeon).", "r²SCAN single point, 2 runs (70 atoms): 35 s (3×3×3 k-mesh) and 48 s (4×4×4 k-mesh) on 16 vCPUs (Intel Xeon).", "r²SCAN single point with band energies, 3 runs (70 atoms, 3×3×3 k-mesh): from 38 s (bands at 47 k-points) to 67 s (bands at 68 k-points) on 16 vCPUs (Intel Xeon), summing to 2.5 min.", "r²SCAN+SOC single point with band energies (70 atoms, 3×3×3 k-mesh, with a search for the band edges over many further k-points): 64 s on 16 vCPUs (Intel Xeon).", "Together these used 2.1 vCPU-hours.", "Of these, the runs added for a study of the band edges with spin–orbit coupling (methods run: r²SCAN, r²SCAN+SOC) used 80 vCPU-minutes.", "A calculation may also rest on runs that weren't added for it."]}}